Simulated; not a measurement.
{"formula": "TlTeF5", "space_group": "Pnma", "property": "orbital make-up of the electronic states", "method": {"name": "r²SCAN+rVV10, with Löwdin's projections of the states", "program": "our DFT code", "known_error": "In our tests on 61 crystals, our DFT code and VASP agreed within 0.05 eV on a centre and 1 point on a share nine times in ten, but another choice of orbitals often changes a share by 10 to 60% of itself, and typically moves a centre by 0.1 eV, or by 0.3 for an early metal's d and 0.7 for a metal's p."}, "notes": ["Our DFT code projects the states on free atoms' orbitals, made orthogonal by Löwdin's method, and our own script averages over energy, so counts and shares are approximate.", "A shell's centre is the mean energy of the middle 80% of its filled states, over all its element's atoms, and its marks are the means around their 10% and 90% points. Its count includes its share of the bonds, so a formally empty shell has one too.", "What a shell has below the lowest energy that is counted, as in the 2s bands of N, O and F, is left out, so its count can be short.", "Energies are from the valence-band top, and states are counted down to −12 eV, or −17 for Tl 6s and Te 5s. A shell may have gaps between its marks, so its centre is a mean and needn't be a level. Weight in a distant band can pull a mark far out, and the centre too.", "The shares of the highest filled and the lowest empty state are means over any states that are degenerate with them. Those within 0.3 eV can differ, since a flatter band nearby can outweigh that state.", "The rest of the states lies in shells that aren't named, such as most elements' outer s, or in no orbital, as between the atoms.", "These states are calculated without spin–orbit coupling, which would split Te 5p and Tl 6p.", "The remaining notes are on the crystal's structure and ground state.", "Without spin–orbit coupling, the gap in r²SCAN+rVV10 of a halide of Tl or Pb is typically about 10% too narrow.", "With spin–orbit coupling a gap in r²SCAN+rVV10 is usually too narrow, so it needn't be nearer the real one than the gap without."], "structure": {"cell": {"a": 16.563, "b": 6.104, "c": 4.615}, "sites": [["Tl", "4c", 0.0596, 0.25, 0.1858], ["Te", "4c", 0.3336, 0.25, 0.0358], ["F", "4c", 0.4262, 0.25, 0.7856], ["F", "8d", 0.0965, 0.5147, 0.7086], ["F", "8d", 0.1991, 0.5294, 0.2464]], "relaxed_in": "r²SCAN+rVV10", "starting_structure": "a measured one from the Crystallography Open Database"}, "values": {"filled_shells": {"Tl 6s": {"electrons_per_atom": 1.9, "centre_eV": -1.58, "lower_mark_eV": -4.6, "upper_mark_eV": -0.3}, "Tl 6p": {"electrons_per_atom": 0.4, "centre_eV": -3.47, "lower_mark_eV": -5.2, "upper_mark_eV": -1.2}, "Te 5s": {"electrons_per_atom": 1.6, "centre_eV": -7.88, "lower_mark_eV": -10.5, "upper_mark_eV": -0.5}, "Te 5p": {"electrons_per_atom": 1.5, "centre_eV": -4.84, "lower_mark_eV": -5.9, "upper_mark_eV": -0.6}, "F 2p": {"electrons_per_atom": 5.6, "centre_eV": -3.37, "lower_mark_eV": -5.7, "upper_mark_eV": -1.8}}, "shares_within_0.3_eV_of_the_valence_band_top_percent": {"F 2p": 48, "Tl 6s": 26, "Te 5s": 13, "Te 5p": 11, "the rest": 1}, "shares_within_0.3_eV_of_the_conduction_band_bottom_percent": {"Te 5p": 40, "Tl 6p": 34, "F 2p": 12, "Te 5s": 1, "Tl 6s": 1, "the rest": 12}, "shares_of_the_highest_filled_state_percent": {"F 2p": 51, "Te 5s": 17, "Te 5p": 16, "Tl 6s": 14, "the rest": 2}, "shares_of_the_lowest_empty_state_percent": {"Te 5p": 39, "Tl 6p": 36, "F 2p": 11, "Te 5s": 1, "the rest": 13}}, "ground_state": {"method": "r²SCAN+rVV10", "program": "our DFT code", "energy_above_hull_meV_per_atom": 0, "magnetic_order": "none"}, "notes_on_the_results": {"notes": ["The remaining notes are on the crystal's structure and ground state.", "Its volume ends 7% smaller than in the measured structure from which it began. The calculation leaves out thermal and zero-point expansion."]}, "run_times": {"this_property": ["Our DFT code, r²SCAN+rVV10 single point with density of states (28 atoms, 72 k-points, 432-point k-mesh for the density of states): 55 s on 16 vCPUs (AMD EPYC)."]}}